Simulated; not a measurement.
{"formula": "BaGaF5", "space_group": "P2_12_12_1", "property": "orbital make-up of the electronic states", "method": {"name": "r²SCAN, with Löwdin's projections of the states", "program": "our DFT code", "known_error": "In our tests on 61 crystals, our DFT code and VASP agreed within 0.05 eV on a centre and 1 point on a share nine times in ten, but another choice of orbitals often changes a share by 10 to 60% of itself, and typically moves a centre by 0.1 eV, or by 0.3 for an early metal's d and 0.7 for a metal's p."}, "notes": ["Our DFT code projects the states on free atoms' orbitals, made orthogonal by Löwdin's method, and our own script averages over energy, so counts and shares are approximate.", "A shell's centre is the mean energy of the middle 80% of its filled states, over all its element's atoms, and its marks are the means around their 10% and 90% points. Its count includes its share of the bonds, so a formally empty shell has one too.", "What a shell has below the lowest energy that is counted, as in the 2s bands of N, O and F, is left out, so its count can be short.", "Energies are from the valence-band top, and states are counted down to −12 eV, or −17 for Ba 5p and Ga 4s. A shell may have gaps between its marks, so its centre is a mean and needn't be a level. Weight in a distant band can pull a mark far out, and the centre too.", "The shares of the highest filled and the lowest empty state are means over any states that are degenerate with them. Those within 0.3 eV can differ, since a flatter band nearby can outweigh that state.", "The empty d shell of Ba is projected on for the shares, and not for the counts.", "The d shell of Ba is wide enough to take in part of the neighbours' states, so its weight in the filled states can be too high.", "These states are calculated without spin–orbit coupling, which would split Ba 5p.", "The remaining notes are on the crystal's structure and ground state.", "The gap of a halide in r²SCAN is typically 25 to 35% too narrow, by our tests."], "caution": "Some of these results are doubtful; see the notes after them.", "values": {"filled_shells": {"Ba 5p": {"electrons_per_atom": 5.9, "centre_eV": -8.18, "lower_mark_eV": -8.3, "upper_mark_eV": -7.1}, "Ga 4s": {"electrons_per_atom": 0.4, "centre_eV": -4.77, "lower_mark_eV": -5.4, "upper_mark_eV": -3.5}, "Ga 4p": {"electrons_per_atom": 0.6, "centre_eV": -2.83, "lower_mark_eV": -5.2, "upper_mark_eV": -1.6}, "F 2p": {"electrons_per_atom": 5.7, "centre_eV": -1.25, "lower_mark_eV": -3.5, "upper_mark_eV": -0.2}}, "shares_within_0.3_eV_of_the_valence_band_top_percent": {"F 2p": 98, "the rest": 1}, "shares_within_0.3_eV_of_the_conduction_band_bottom_percent": {"Ga 4s": 34, "F 2p": 11, "Ga 4p": 3, "Ba 5d": 1, "the rest": 51}, "shares_of_the_highest_filled_state_percent": {"F 2p": 98, "the rest": 1}, "shares_of_the_lowest_empty_state_percent": {"Ga 4s": 32, "F 2p": 9, "Ga 4p": 2, "Ba 5d": 1, "the rest": 56}}, "structure": {"cell": {"a": 4.93, "b": 5.679, "c": 13.933}, "sites": [["Ba", "4a", 0.2243, 0.1561, 0.1586], ["Ga", "4a", 0.1802, 0.1428, 0.4152], ["F", "4a", 0.0158, 0.8619, 0.002], ["F", "4a", 0.0356, 0.8945, 0.4846], ["F", "4a", 0.1189, 0.648, 0.1701], ["F", "4a", 0.1612, 0.0731, 0.8295], ["F", "4a", 0.1905, 0.6018, 0.8447]], "relaxed_in": "r²SCAN", "starting_structure": "a measured one from the Crystallography Open Database"}, "ground_state": {"method": "r²SCAN", "program": "our DFT code", "energy_above_hull_meV_per_atom": 0, "magnetic_order": "none"}, "notes_on_the_results": {"notes": ["The highest energy at which Ba 5p holds most of the states is −7.97 eV, and the next band begins 2.40 eV above that.", "The rest of the states lies in shells that aren't named, such as most elements' outer s, or in no orbital, as between the atoms. At the conduction-band bottom it is so large that the named shells are a poor description. Most metals' empty p shells aren't projected on, so their neighbours' counts and shares take in part of that weight.", "The remaining notes are on the crystal's structure and ground state.", "Learned potentials relaxed some other structures of this formula and put them higher, and DFT didn't calculate them, so one may still be lower."]}, "run_times": {"this_property": ["Our DFT code, r²SCAN single point with density of states, 2 runs (28 atoms, 75 k-points, 440-point k-mesh for the density of states): 75 to 76 s each on 16 vCPUs (AMD EPYC).", "Of these, the runs added for the analysis of the shells (methods run: r²SCAN) used 20 vCPU-minutes.", "Of these, the runs added for the analysis of the band edges (methods run: r²SCAN) used 20 vCPU-minutes.", "A calculation may also rest on runs that weren't added for it."]}}